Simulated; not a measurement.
{"material": "amorphous BScO₃ on GaN", "family": "amorphous insulators on GaN and silicon carbide", "design": {"channel": "GaN", "host": "B", "guest": "Sc", "share": 0.5, "nitrogen": 0}, "what": "one periodic stack of amorphous BScO₃ and GaN(0001), with two interfaces", "formula": "Ga120Sc25B25H18N120O84", "method": "Quenched from the melt with the learned potential PET-MAD, and partly relaxed in r²SCAN with the channel's inner planes held. The barriers use this stack's line-up, HSE06 edges for the channel, and dielectric-dependent PBE0 edges for the vibrating glass. The channel is two mirrored halves, whose backs are capped with hydrogen and face each other across a gap.", "check_against_measurements": {"summary": "Barriers for holes were compared with 18 photoemission values from three groups, mostly of simple oxides on GaN. A change of insulator within one group's values was 0.63 eV off, against 1.03 eV for predicting no change, but among the metal oxides alone it was hardly better than predicting no change. Barriers for electrons failed the same check (1.6 eV off, no better than no change), and oxynitrides, the interface's own dipole and the other properties are unchecked.", "properties": {"barrier for holes": {"bar": "missed, with an error in a change of 0.63 eV, where 0.5 was allowed and predicting no change gives 1.03", "least_change_taken_as_resolved": "0.65 eV"}}, "failed": {"barrier for electrons": "an error in a change of 1.63 eV, against a bar of 0.50 and 1.60 for predicting no change"}}, "known_limit": "Against 12 measured cases on GaN and SiC, ten of this method's conduction edges were within about 0.8 eV, as often high as low. MgO's was about 3 eV too low, and that of an oxide of Al and Ti 1.5 eV too high. So a change in the barrier for electrons between insulators was no better than predicting none.", "caveats": ["By our own rule, a cell is partly crystallised if its cations' strongest Bragg peak is over half a perfect crystal's. Glassy ones have 0.15 to 0.4 of it, and some lie between.", "The hybrid's gaps of these glasses can miss those of real films by about 2 eV either way. Silica's is 9.9 eV against a measured 8.9 (Afanas'ev and Stesmans, 2000), and MgO's barriers on GaN are 2.3 eV for holes and 0.1 for electrons, against a measured 1.2 and 2.8 (Supardan and colleagues, 2019)."], "quench_ps": 14.1, "partly_crystallised": false, "strongest_bragg_peak_of_the_cations": 0.162, "barriers_ev": {"electrons": 2.586, "holes": 1.751}, "r2scan_gap_at_one_k_point_ev": 2.326, "largest_force_left_ev_angstrom": 0.076, "structure_from_learned_potential": {"lattice_angstrom": [[9.567, 5.524, 0.0], [-9.567, 5.524, 0.0], [0.0, 0.0, 46.441]], "sites_fractional": [["Ga", 0.0023, 0.5, 0.6019], ["Ga", 0.1674, 0.8395, 0.6042], ["Ga", 0.9988, 0.0, 0.6041], ["Ga", 0.1644, 0.3301, 0.6061], ["Ga", 0.3312, 0.662, 0.6031], ["Ga", 0.333, 0.1642, 0.604], ["Ga", 0.5054, 0.5072, 0.6055], ["Ga", 0.6656, 0.833, 0.6026], ["Ga", 0.4979, 0.9965, 0.6052], ["Ga", 0.6719, 0.3395, 0.6034], ["Ga", 0.8384, 0.6696, 0.6015], ["Ga", 0.831, 0.165, 0.6053], ["N", 0.1668, 0.6708, 0.5907], ["N", 0.3361, 0.0002, 0.5898], ["N", 0.1675, 0.1672, 0.5907], ["N", 0.334, 0.4951, 0.5909], ["N", 0.497, 0.8313, 0.5897], ["N", 0.5015, 0.3365, 0.5925], ["N", 0.6705, 0.6677, 0.5897], ["N", 0.8312, 0.0, 0.59], ["N", 0.6641, 0.1679, 0.5916], ["N", 0.8359, 0.501, 0.5884], ["N", 0.0018, 0.8363, 0.5893], ["N", 0.9987, 0.3313, 0.5904], ["Ga", 0.1669, 0.6679, 0.5483], ["Ga", 0.334, 0.9998, 0.5482], ["Ga", 0.1666, 0.167, 0.5487], ["Ga", 0.3332, 0.4985, 0.5487], ["Ga", 0.4995, 0.8334, 0.5481], ["Ga", 0.5, 0.334, 0.549], ["Ga", 0.6669, 0.6666, 0.5479], ["Ga", 0.8333, 0.0002, 0.5483], ["Ga", 0.6664, 0.1664, 0.5489], ["Ga", 0.8337, 0.4999, 0.5472], ["Ga", 0.0007, 0.8343, 0.5478], ["Ga", 0.9999, 0.3324, 0.5484], ["N", 0.0, 0.5, 0.5345], ["N", 0.1667, 0.8333, 0.5345], ["N", 0.0, 0.0, 0.5345], ["N", 0.1667, 0.3333, 0.5345], ["N", 0.3333, 0.6667, 0.5345], ["N", 0.3333, 0.1667, 0.5345], ["N", 0.5, 0.5, 0.5345], ["N", 0.6667, 0.8333, 0.5345], ["N", 0.5, 0.0, 0.5345], ["N", 0.6667, 0.3333, 0.5345], ["N", 0.8333, 0.6667, 0.5345], ["N", 0.8333, 0.1667, 0.5345], ["Ga", 0.0, 0.5, 0.4923], ["Ga", 0.1667, 0.8333, 0.4923], ["Ga", 0.0, 0.0, 0.4923], ["Ga", 0.1667, 0.3333, 0.4923], ["Ga", 0.3333, 0.6667, 0.4923], ["Ga", 0.3333, 0.1667, 0.4923], ["Ga", 0.5, 0.5, 0.4923], ["Ga", 0.6667, 0.8333, 0.4923], ["Ga", 0.5, 0.0, 0.4923], ["Ga", 0.6667, 0.3333, 0.4923], ["Ga", 0.8333, 0.6667, 0.4923], ["Ga", 0.8333, 0.1667, 0.4923], ["N", 0.1667, 0.6667, 0.4785], ["N", 0.3333, 1.0, 0.4785], ["N", 0.1667, 0.1667, 0.4785], ["N", 0.3333, 0.5, 0.4785], ["N", 0.5, 0.8333, 0.4785], ["N", 0.5, 0.3333, 0.4785], ["N", 0.6667, 0.6667, 0.4785], ["N", 0.8333, 1.0, 0.4785], ["N", 0.6667, 0.1667, 0.4785], ["N", 0.8333, 0.5, 0.4785], ["N", 0.0, 0.8333, 0.4785], ["N", 1.0, 0.3333, 0.4785], ["Ga", 0.1667, 0.6667, 0.4364], ["Ga", 0.3333, 1.0, 0.4364], ["Ga", 0.1667, 0.1667, 0.4364], ["Ga", 0.3333, 0.5, 0.4364], ["Ga", 0.5, 0.8333, 0.4364], ["Ga", 0.5, 0.3333, 0.4364], ["Ga", 0.6667, 0.6667, 0.4364], ["Ga", 0.8333, 1.0, 0.4364], ["Ga", 0.6667, 0.1667, 0.4364], ["Ga", 0.8333, 0.5, 0.4364], ["Ga", 0.0, 0.8333, 0.4364], ["Ga", 1.0, 0.3333, 0.4364], ["N", 0.0, 0.5, 0.4226], ["N", 0.1667, 0.8333, 0.4226], ["N", 0.0, 0.0, 0.4226], ["N", 0.1667, 0.3333, 0.4226], ["N", 0.3333, 0.6667, 0.4226], ["N", 0.3333, 0.1667, 0.4226], ["N", 0.5, 0.5, 0.4226], ["N", 0.6667, 0.8333, 0.4226], ["N", 0.5, 0.0, 0.4226], ["N", 0.6667, 0.3333, 0.4226], ["N", 0.8333, 0.6667, 0.4226], ["N", 0.8333, 0.1667, 0.4226], ["Ga", 0.0, 0.5, 0.3805], ["Ga", 0.1667, 0.8333, 0.3805], ["Ga", 0.0, 0.0, 0.3805], ["Ga", 0.1667, 0.3333, 0.3805], ["Ga", 0.3333, 0.6667, 0.3805], ["Ga", 0.3333, 0.1667, 0.3805], ["Ga", 0.5, 0.5, 0.3805], ["Ga", 0.6667, 0.8333, 0.3805], ["Ga", 0.5, 0.0, 0.3805], ["Ga", 0.6667, 0.3333, 0.3805], ["Ga", 0.8333, 0.6667, 0.3805], ["Ga", 0.8333, 0.1667, 0.3805], ["N", 0.1667, 0.6667, 0.3667], ["N", 0.3333, 1.0, 0.3667], ["N", 0.1667, 0.1667, 0.3667], ["N", 0.3333, 0.5, 0.3667], ["N", 0.5, 0.8333, 0.3667], ["N", 0.5, 0.3333, 0.3667], ["N", 0.6667, 0.6667, 0.3667], ["N", 0.8333, 1.0, 0.3667], ["N", 0.6667, 0.1667, 0.3667], ["N", 0.8333, 0.5, 0.3667], ["N", 0.0, 0.8333, 0.3667], ["N", 1.0, 0.3333, 0.3667], ["H", 0.3333, 1.0, 0.3447], ["H", 0.1667, 0.1667, 0.3447], ["H", 0.3333, 0.5, 0.3447], ["H", 0.5, 0.8333, 0.3447], ["H", 0.6667, 0.6667, 0.3447], ["H", 0.6667, 0.1667, 0.3447], ["H", 0.8333, 0.5, 0.3447], ["H", 0.0, 0.8333, 0.3447], ["H", 1.0, 0.3333, 0.3447], ["Ga", 0.9944, 0.4927, 0.9987], ["Ga", 0.1574, 0.8277, 0.0023], ["Ga", 0.9996, 0.0081, 0.9998], ["Ga", 0.1622, 0.3264, 0.9987], ["Ga", 0.3295, 0.6676, 0.9985], ["Ga", 0.3302, 0.1651, 0.9993], ["Ga", 0.4992, 0.4989, 0.9997], ["Ga", 0.6645, 0.835, 0.9993], ["Ga", 0.4973, 0.0002, 0.0022], ["Ga", 0.6653, 0.3358, 0.9999], ["Ga", 0.8364, 0.6685, 0.0019], ["Ga", 0.8281, 0.1634, 0.0003], ["N", 0.1609, 0.6612, 0.0135], ["N", 0.3282, 0.9958, 0.0134], ["N", 0.1693, 0.1683, 0.0146], ["N", 0.3294, 0.4991, 0.0121], ["N", 0.4954, 0.8306, 0.0142], ["N", 0.4965, 0.3315, 0.0135], ["N", 0.6662, 0.6681, 0.0126], ["N", 0.8292, 0.9987, 0.0144], ["N", 0.6626, 0.168, 0.0146], ["N", 0.8328, 0.4999, 0.0146], ["N", 0.9988, 0.8405, 0.0146], ["N", 0.9974, 0.327, 0.0135], ["Ga", 0.166, 0.665, 0.0556], ["Ga", 0.3329, 1.0, 0.056], ["Ga", 0.1673, 0.1672, 0.0559], ["Ga", 0.3323, 0.4997, 0.0549], ["Ga", 0.4994, 0.8323, 0.0559], ["Ga", 0.4996, 0.3329, 0.0556], ["Ga", 0.6665, 0.6673, 0.0555], ["Ga", 0.833, 0.9999, 0.0559], ["Ga", 0.6668, 0.1674, 0.0562], ["Ga", 0.8337, 0.4996, 0.056], ["Ga", 0.9999, 0.8351, 0.0563], ["Ga", 1.0, 0.3323, 0.0555], ["N", 0.0, 0.5, 0.0697], ["N", 0.1667, 0.8333, 0.0697], ["N", 0.0, 0.0, 0.0697], ["N", 0.1667, 0.3333, 0.0697], ["N", 0.3333, 0.6667, 0.0697], ["N", 0.3333, 0.1667, 0.0697], ["N", 0.5, 0.5, 0.0697], ["N", 0.6667, 0.8333, 0.0697], ["N", 0.5, 0.0, 0.0697], ["N", 0.6667, 0.3333, 0.0697], ["N", 0.8333, 0.6667, 0.0697], ["N", 0.8333, 0.1667, 0.0697], ["Ga", 0.0, 0.5, 0.1118], ["Ga", 0.1667, 0.8333, 0.1118], ["Ga", 0.0, 0.0, 0.1118], ["Ga", 0.1667, 0.3333, 0.1118], ["Ga", 0.3333, 0.6667, 0.1118], ["Ga", 0.3333, 0.1667, 0.1118], ["Ga", 0.5, 0.5, 0.1118], ["Ga", 0.6667, 0.8333, 0.1118], ["Ga", 0.5, 0.0, 0.1118], ["Ga", 0.6667, 0.3333, 0.1118], ["Ga", 0.8333, 0.6667, 0.1118], ["Ga", 0.8333, 0.1667, 0.1118], ["N", 0.1667, 0.6667, 0.1256], ["N", 0.3333, 1.0, 0.1256], ["N", 0.1667, 0.1667, 0.1256], ["N", 0.3333, 0.5, 0.1256], ["N", 0.5, 0.8333, 0.1256], ["N", 0.5, 0.3333, 0.1256], ["N", 0.6667, 0.6667, 0.1256], ["N", 0.8333, 1.0, 0.1256], ["N", 0.6667, 0.1667, 0.1256], ["N", 0.8333, 0.5, 0.1256], ["N", 0.0, 0.8333, 0.1256], ["N", 1.0, 0.3333, 0.1256], ["Ga", 0.1667, 0.6667, 0.1678], ["Ga", 0.3333, 1.0, 0.1678], ["Ga", 0.1667, 0.1667, 0.1678], ["Ga", 0.3333, 0.5, 0.1678], ["Ga", 0.5, 0.8333, 0.1678], ["Ga", 0.5, 0.3333, 0.1678], ["Ga", 0.6667, 0.6667, 0.1678], ["Ga", 0.8333, 1.0, 0.1678], ["Ga", 0.6667, 0.1667, 0.1678], ["Ga", 0.8333, 0.5, 0.1678], ["Ga", 0.0, 0.8333, 0.1678], ["Ga", 1.0, 0.3333, 0.1678], ["N", 0.0, 0.5, 0.1816], ["N", 0.1667, 0.8333, 0.1816], ["N", 0.0, 0.0, 0.1816], ["N", 0.1667, 0.3333, 0.1816], ["N", 0.3333, 0.6667, 0.1816], ["N", 0.3333, 0.1667, 0.1816], ["N", 0.5, 0.5, 0.1816], ["N", 0.6667, 0.8333, 0.1816], ["N", 0.5, 0.0, 0.1816], ["N", 0.6667, 0.3333, 0.1816], ["N", 0.8333, 0.6667, 0.1816], ["N", 0.8333, 0.1667, 0.1816], ["Ga", 0.0, 0.5, 0.2237], ["Ga", 0.1667, 0.8333, 0.2237], ["Ga", 0.0, 0.0, 0.2237], ["Ga", 0.1667, 0.3333, 0.2237], ["Ga", 0.3333, 0.6667, 0.2237], ["Ga", 0.3333, 0.1667, 0.2237], ["Ga", 0.5, 0.5, 0.2237], ["Ga", 0.6667, 0.8333, 0.2237], ["Ga", 0.5, 0.0, 0.2237], ["Ga", 0.6667, 0.3333, 0.2237], ["Ga", 0.8333, 0.6667, 0.2237], ["Ga", 0.8333, 0.1667, 0.2237], ["N", 0.1667, 0.6667, 0.2375], ["N", 0.3333, 1.0, 0.2375], ["N", 0.1667, 0.1667, 0.2375], ["N", 0.3333, 0.5, 0.2375], ["N", 0.5, 0.8333, 0.2375], ["N", 0.5, 0.3333, 0.2375], ["N", 0.6667, 0.6667, 0.2375], ["N", 0.8333, 1.0, 0.2375], ["N", 0.6667, 0.1667, 0.2375], ["N", 0.8333, 0.5, 0.2375], ["N", 0.0, 0.8333, 0.2375], ["N", 1.0, 0.3333, 0.2375], ["H", 0.3333, 1.0, 0.2594], ["H", 0.1667, 0.1667, 0.2594], ["H", 0.3333, 0.5, 0.2594], ["H", 0.5, 0.8333, 0.2594], ["H", 0.6667, 0.6667, 0.2594], ["H", 0.6667, 0.1667, 0.2594], ["H", 0.8333, 0.5, 0.2594], ["H", 0.0, 0.8333, 0.2594], ["H", 1.0, 0.3333, 0.2594], ["Sc", 0.7105, 0.8731, 0.7079], ["Sc", 0.5971, 0.428, 0.6783], ["B", 0.5023, 0.207, 0.8839], ["O", 0.5978, 0.7096, 0.791], ["O", 0.5622, 0.2767, 0.9078], ["O", 0.6281, 0.4689, 0.7265], ["O", 0.2602, 0.9871, 0.9194], ["O", 0.6257, 0.6195, 0.8491], ["O", 0.7202, 0.7065, 0.7384], ["O", 0.7577, 0.1339, 0.9618], ["O", 0.8085, 0.0243, 0.7978], ["O", 0.7235, 0.4032, 0.6435], ["O", 0.0922, 0.5689, 0.7263], ["B", 0.2574, 0.0907, 0.9359], ["B", 0.7743, 0.5168, 0.8155], ["B", 0.3573, 0.4917, 0.8851], ["Sc", 0.2778, 0.5801, 0.7408], ["O", 0.4154, 0.4474, 0.9051], ["O", 0.1662, 0.8831, 0.6432], ["O", 0.4729, 0.1564, 0.8091], ["Sc", 0.5396, 0.7239, 0.8307], ["O", 0.2281, 0.6938, 0.6879], ["Sc", 0.972, 0.4691, 0.7619], ["Sc", 0.8153, 0.3265, 0.9379], ["Sc", 0.3269, 0.8575, 0.9394], ["O", 0.4963, 0.5011, 0.9599], ["O", 0.4256, 0.2362, 0.8647], ["O", 0.4104, 0.3719, 0.6904], ["B", 0.49, 0.9199, 0.7302], ["O", 0.5392, 0.6991, 0.6846], ["O", 0.3061, 0.6278, 0.6418], ["O", 0.1676, 0.1323, 0.924], ["O", 0.7395, 0.9544, 0.747], ["O", 0.7608, 0.5806, 0.79], ["B", 0.6467, 0.9981, 0.9591], ["Sc", 0.9682, 0.8201, 0.6738], ["Sc", 0.4898, 0.417, 0.8448], ["O", 0.1258, 0.3169, 0.6449], ["O", 0.8978, 0.9739, 0.8978], ["O", 0.6022, 0.2486, 0.6924], ["O", 0.4462, 0.4196, 0.8026], ["B", 0.2855, 0.3524, 0.698], ["O", 0.968, 0.4424, 0.9612], ["O", 0.9855, 0.1922, 0.924], ["O", 0.6223, 0.7978, 0.6411], ["O", 0.4132, 0.7897, 0.741], ["Sc", 0.6485, 0.1158, 0.6718], ["O", 0.8792, 0.6871, 0.9635], ["O", 0.8773, 0.6513, 0.6409], ["O", 0.0326, 0.7224, 0.7002], ["O", 0.3271, 0.138, 0.6432], ["B", 0.882, 0.24, 0.7098], ["Sc", 0.3687, 0.0367, 0.8419], ["O", 0.1889, 0.0092, 0.6838], ["O", 0.764, 0.0902, 0.9017], ["O", 0.7735, 0.1442, 0.836], ["O", 0.8084, 0.1407, 0.6443], ["O", 0.2328, 0.819, 0.8261], ["O", 0.3236, 0.6704, 0.9581], ["O", 0.9845, 0.9897, 0.6428], ["O", 0.3271, 0.661, 0.8247], ["O", 0.7377, 0.6417, 0.9101], ["Sc", 0.7525, 0.7752, 0.8784], ["O", 0.7943, 0.1047, 0.6994], ["O", 0.8626, 0.2752, 0.7373], ["O", 0.8291, 0.2886, 0.7929], ["O", 0.5422, 0.048, 0.7455], ["O", 0.3645, 0.4583, 0.7596], ["Sc", 0.5752, 0.5229, 0.7671], ["Sc", 0.6146, 0.9896, 0.8732], ["Sc", 0.7773, 0.8468, 0.776], ["Sc", 0.0359, 0.799, 0.8331], ["O", 0.3316, 0.1406, 0.9603], ["O", 0.894, 0.9344, 0.6931], ["B", 0.234, 0.0152, 0.6553], ["Sc", 0.966, 0.1297, 0.6684], ["Sc", 0.7368, 0.1151, 0.765], ["O", 0.5122, 0.0925, 0.8748], ["O", 0.5497, 0.5508, 0.6455], ["O", 0.9905, 0.7417, 0.9192], ["B", 0.8524, 0.6237, 0.9133], ["O", 0.6596, 0.8836, 0.961], ["O", 0.8258, 0.492, 0.9144], ["O", 0.3202, 0.5894, 0.8976], ["O", 0.8954, 0.5834, 0.8289], ["O", 0.1755, 0.2086, 0.6994], ["O", 0.9424, 0.8186, 0.7936], ["B", 0.5717, 0.6771, 0.657], ["O", 0.979, 0.3226, 0.6907], ["O", 0.6723, 0.3553, 0.9607], ["B", 0.8643, 0.2734, 0.8206], ["Sc", 0.4157, 0.7896, 0.6684], ["O", 0.4935, 0.9762, 0.6451], ["B", 0.5673, 0.2827, 0.7998], ["B", 0.115, 0.6693, 0.7055], ["O", 0.6558, 0.386, 0.8216], ["B", 0.2315, 0.1195, 0.7035], ["O", 0.5834, 0.3218, 0.7715], ["B", 0.8832, 0.0842, 0.9082], ["B", 0.4202, 0.7304, 0.8939], ["B", 0.8604, 0.5183, 0.644], ["B", 0.7751, 0.0274, 0.8256], ["O", 0.9835, 0.3645, 0.8332], ["O", 0.1736, 0.984, 0.8549], ["O", 0.976, 0.6484, 0.7672], ["O", 0.5451, 0.7698, 0.8805], ["O", 0.7539, 0.6335, 0.6907], ["Sc", 0.332, 0.4988, 0.9418], ["O", 0.7259, 0.9145, 0.8437], ["O", 0.152, 0.5135, 0.777], ["Sc", 0.6037, 0.4431, 0.9304], ["O", 0.1337, 0.7998, 0.9616], ["Sc", 0.1727, 0.4564, 0.8184], ["Sc", 0.0786, 0.9518, 0.8931], ["Sc", 0.5169, 0.2197, 0.7321], ["B", 0.3277, 0.3902, 0.7864], ["B", 0.7104, 0.6078, 0.7184], ["O", 0.0049, 0.06, 0.9629], ["O", 0.2566, 0.4579, 0.7028], ["O", 0.5313, 0.9357, 0.7009], ["B", 0.3378, 0.7892, 0.8281], ["O", 0.3182, 0.1343, 0.7249], ["O", 0.929, 0.7927, 0.8671], ["B", 0.0788, 0.1709, 0.9433], ["O", 0.5106, 0.9846, 0.9604], ["O", 0.4703, 0.8965, 0.8354], ["O", 0.2023, 0.318, 0.7985], ["O", 0.9752, 0.5001, 0.6429], ["O", 0.333, 0.4589, 0.8569], ["Sc", 0.1419, 0.48, 0.6688], ["B", 0.0017, 0.7435, 0.9496], ["O", 0.1761, 0.3144, 0.958], ["O", 0.3972, 0.834, 0.902], ["B", 0.9033, 0.6875, 0.7828]]}, "structure_after_r2scan": {"lattice_angstrom": [[9.567, 5.524, 0.0], [-9.567, 5.524, 0.0], [0.0, 0.0, 46.441]], "sites_fractional": [["Ga", 0.0044, 0.4999, 0.6019], ["Ga", 0.169, 0.8394, 0.6041], ["Ga", 0.0003, 0.0002, 0.604], ["Ga", 0.1665, 0.3302, 0.606], ["Ga", 0.333, 0.6626, 0.6032], ["Ga", 0.3343, 0.1642, 0.6041], ["Ga", 0.507, 0.5072, 0.6059], ["Ga", 0.6668, 0.8327, 0.603], ["Ga", 0.4997, 0.9969, 0.6053], ["Ga", 0.6736, 0.3399, 0.6036], ["Ga", 0.8405, 0.67, 0.6015], ["Ga", 0.833, 0.1651, 0.6054], ["N", 0.1684, 0.6707, 0.5906], ["N", 0.3379, 0.0006, 0.5898], ["N", 0.1692, 0.1673, 0.5906], ["N", 0.3361, 0.4959, 0.591], ["N", 0.499, 0.8318, 0.5899], ["N", 0.5032, 0.3369, 0.5927], ["N", 0.672, 0.6676, 0.5899], ["N", 0.8323, 0.9998, 0.5901], ["N", 0.6661, 0.1684, 0.5918], ["N", 0.8377, 0.5012, 0.5884], ["N", 0.0035, 0.8364, 0.5892], ["N", 0.0006, 0.3316, 0.5904], ["Ga", 0.1671, 0.668, 0.5483], ["Ga", 0.3343, 0.9999, 0.5483], ["Ga", 0.1669, 0.1671, 0.5487], ["Ga", 0.3334, 0.4986, 0.5488], ["Ga", 0.4997, 0.8336, 0.5482], ["Ga", 0.5002, 0.3341, 0.5491], ["Ga", 0.667, 0.6667, 0.548], ["Ga", 0.8333, 0.0001, 0.5484], ["Ga", 0.6665, 0.1665, 0.549], ["Ga", 0.8339, 0.5, 0.5472], ["Ga", 0.0009, 0.8344, 0.5478], ["Ga", 0.0001, 0.3324, 0.5485], ["N", 0.0, 0.5, 0.5345], ["N", 0.1667, 0.8333, 0.5345], ["N", 0.0, 0.0, 0.5345], ["N", 0.1667, 0.3333, 0.5345], ["N", 0.3333, 0.6667, 0.5345], ["N", 0.3333, 0.1667, 0.5345], ["N", 0.5, 0.5, 0.5345], ["N", 0.6667, 0.8333, 0.5345], ["N", 0.5, 0.0, 0.5345], ["N", 0.6667, 0.3333, 0.5345], ["N", 0.8333, 0.6667, 0.5345], ["N", 0.8333, 0.1667, 0.5345], ["Ga", 0.0, 0.5, 0.4923], ["Ga", 0.1667, 0.8333, 0.4923], ["Ga", 0.0, 0.0, 0.4923], ["Ga", 0.1667, 0.3333, 0.4923], ["Ga", 0.3333, 0.6667, 0.4923], ["Ga", 0.3333, 0.1667, 0.4923], ["Ga", 0.5, 0.5, 0.4923], ["Ga", 0.6667, 0.8333, 0.4923], ["Ga", 0.5, 0.0, 0.4923], ["Ga", 0.6667, 0.3333, 0.4923], ["Ga", 0.8333, 0.6667, 0.4923], ["Ga", 0.8333, 0.1667, 0.4923], ["N", 0.1667, 0.6667, 0.4785], ["N", 0.3333, 1.0, 0.4785], ["N", 0.1667, 0.1667, 0.4785], ["N", 0.3333, 0.5, 0.4785], ["N", 0.5, 0.8333, 0.4785], ["N", 0.5, 0.3333, 0.4785], ["N", 0.6667, 0.6667, 0.4785], ["N", 0.8333, 1.0, 0.4785], ["N", 0.6667, 0.1667, 0.4785], ["N", 0.8333, 0.5, 0.4785], ["N", 0.0, 0.8333, 0.4785], ["N", 1.0, 0.3333, 0.4785], ["Ga", 0.1667, 0.6667, 0.4364], ["Ga", 0.3333, 1.0, 0.4364], ["Ga", 0.1667, 0.1667, 0.4364], ["Ga", 0.3333, 0.5, 0.4364], ["Ga", 0.5, 0.8333, 0.4364], ["Ga", 0.5, 0.3333, 0.4364], ["Ga", 0.6667, 0.6667, 0.4364], ["Ga", 0.8333, 1.0, 0.4364], ["Ga", 0.6667, 0.1667, 0.4364], ["Ga", 0.8333, 0.5, 0.4364], ["Ga", 0.0, 0.8333, 0.4364], ["Ga", 1.0, 0.3333, 0.4364], ["N", 0.0, 0.5, 0.4226], ["N", 0.1667, 0.8333, 0.4226], ["N", 0.0, 0.0, 0.4226], ["N", 0.1667, 0.3333, 0.4226], ["N", 0.3333, 0.6667, 0.4226], ["N", 0.3333, 0.1667, 0.4226], ["N", 0.5, 0.5, 0.4226], ["N", 0.6667, 0.8333, 0.4226], ["N", 0.5, 0.0, 0.4226], ["N", 0.6667, 0.3333, 0.4226], ["N", 0.8333, 0.6667, 0.4226], ["N", 0.8333, 0.1667, 0.4226], ["Ga", 0.0, 0.5, 0.3805], ["Ga", 0.1667, 0.8333, 0.3805], ["Ga", 0.0, 0.0, 0.3805], ["Ga", 0.1667, 0.3333, 0.3805], ["Ga", 0.3333, 0.6667, 0.3805], ["Ga", 0.3333, 0.1667, 0.3805], ["Ga", 0.5, 0.5, 0.3805], ["Ga", 0.6667, 0.8333, 0.3805], ["Ga", 0.5, 0.0, 0.3805], ["Ga", 0.6667, 0.3333, 0.3805], ["Ga", 0.8333, 0.6667, 0.3805], ["Ga", 0.8333, 0.1667, 0.3805], ["N", 0.1667, 0.6667, 0.3667], ["N", 0.3333, 1.0, 0.3667], ["N", 0.1667, 0.1667, 0.3667], ["N", 0.3333, 0.5, 0.3667], ["N", 0.5, 0.8333, 0.3667], ["N", 0.5, 0.3333, 0.3667], ["N", 0.6667, 0.6667, 0.3667], ["N", 0.8333, 1.0, 0.3667], ["N", 0.6667, 0.1667, 0.3667], ["N", 0.8333, 0.5, 0.3667], ["N", 0.0, 0.8333, 0.3667], ["N", 1.0, 0.3333, 0.3667], ["H", 0.3333, 1.0, 0.3447], ["H", 0.1667, 0.1667, 0.3447], ["H", 0.3333, 0.5, 0.3447], ["H", 0.5, 0.8333, 0.3447], ["H", 0.6667, 0.6667, 0.3447], ["H", 0.6667, 0.1667, 0.3447], ["H", 0.8333, 0.5, 0.3447], ["H", 0.0, 0.8333, 0.3447], ["H", 1.0, 0.3333, 0.3447], ["Ga", 0.9948, 0.4926, 0.9989], ["Ga", 0.1579, 0.8276, 0.0024], ["Ga", 0.0002, 0.008, 1.0], ["Ga", 0.1627, 0.326, 0.9987], ["Ga", 0.3298, 0.6673, 0.9987], ["Ga", 0.3305, 0.1643, 0.9993], ["Ga", 0.4991, 0.4985, 0.9995], ["Ga", 0.665, 0.8351, 0.9995], ["Ga", 0.4979, 0.0002, 0.0022], ["Ga", 0.6658, 0.3357, 0.9996], ["Ga", 0.837, 0.6679, 0.0017], ["Ga", 0.8288, 0.1633, 0.0004], ["N", 0.1614, 0.6613, 0.0136], ["N", 0.3288, 0.9955, 0.0135], ["N", 0.1702, 0.1683, 0.0146], ["N", 0.3298, 0.4989, 0.0121], ["N", 0.496, 0.8307, 0.0142], ["N", 0.497, 0.3314, 0.0133], ["N", 0.6666, 0.6679, 0.0124], ["N", 0.8299, 0.9988, 0.0145], ["N", 0.6633, 0.1681, 0.0145], ["N", 0.8331, 0.4995, 0.0146], ["N", 0.9992, 0.8402, 0.0146], ["N", 0.998, 0.3268, 0.0134], ["Ga", 0.166, 0.665, 0.0556], ["Ga", 0.3329, 0.9999, 0.056], ["Ga", 0.1674, 0.1673, 0.0559], ["Ga", 0.3323, 0.4996, 0.0549], ["Ga", 0.4993, 0.8323, 0.0559], ["Ga", 0.4997, 0.3329, 0.0554], ["Ga", 0.6666, 0.6672, 0.0554], ["Ga", 0.833, 1.0, 0.0559], ["Ga", 0.6667, 0.1676, 0.0562], ["Ga", 0.8336, 0.4995, 0.056], ["Ga", 0.9998, 0.835, 0.0563], ["Ga", 0.0, 0.3323, 0.0555], ["N", 0.0, 0.5, 0.0697], ["N", 0.1667, 0.8333, 0.0697], ["N", 0.0, 0.0, 0.0697], ["N", 0.1667, 0.3333, 0.0697], ["N", 0.3333, 0.6667, 0.0697], ["N", 0.3333, 0.1667, 0.0697], ["N", 0.5, 0.5, 0.0697], ["N", 0.6667, 0.8333, 0.0697], ["N", 0.5, 0.0, 0.0697], ["N", 0.6667, 0.3333, 0.0697], ["N", 0.8333, 0.6667, 0.0697], ["N", 0.8333, 0.1667, 0.0697], ["Ga", 0.0, 0.5, 0.1118], ["Ga", 0.1667, 0.8333, 0.1118], ["Ga", 0.0, 0.0, 0.1118], ["Ga", 0.1667, 0.3333, 0.1118], ["Ga", 0.3333, 0.6667, 0.1118], ["Ga", 0.3333, 0.1667, 0.1118], ["Ga", 0.5, 0.5, 0.1118], ["Ga", 0.6667, 0.8333, 0.1118], ["Ga", 0.5, 0.0, 0.1118], ["Ga", 0.6667, 0.3333, 0.1118], ["Ga", 0.8333, 0.6667, 0.1118], ["Ga", 0.8333, 0.1667, 0.1118], ["N", 0.1667, 0.6667, 0.1256], ["N", 0.3333, 1.0, 0.1256], ["N", 0.1667, 0.1667, 0.1256], ["N", 0.3333, 0.5, 0.1256], ["N", 0.5, 0.8333, 0.1256], ["N", 0.5, 0.3333, 0.1256], ["N", 0.6667, 0.6667, 0.1256], ["N", 0.8333, 1.0, 0.1256], ["N", 0.6667, 0.1667, 0.1256], ["N", 0.8333, 0.5, 0.1256], ["N", 0.0, 0.8333, 0.1256], ["N", 1.0, 0.3333, 0.1256], ["Ga", 0.1667, 0.6667, 0.1678], ["Ga", 0.3333, 1.0, 0.1678], ["Ga", 0.1667, 0.1667, 0.1678], ["Ga", 0.3333, 0.5, 0.1678], ["Ga", 0.5, 0.8333, 0.1678], ["Ga", 0.5, 0.3333, 0.1678], ["Ga", 0.6667, 0.6667, 0.1678], ["Ga", 0.8333, 1.0, 0.1678], ["Ga", 0.6667, 0.1667, 0.1678], ["Ga", 0.8333, 0.5, 0.1678], ["Ga", 0.0, 0.8333, 0.1678], ["Ga", 1.0, 0.3333, 0.1678], ["N", 0.0, 0.5, 0.1816], ["N", 0.1667, 0.8333, 0.1816], ["N", 0.0, 0.0, 0.1816], ["N", 0.1667, 0.3333, 0.1816], ["N", 0.3333, 0.6667, 0.1816], ["N", 0.3333, 0.1667, 0.1816], ["N", 0.5, 0.5, 0.1816], ["N", 0.6667, 0.8333, 0.1816], ["N", 0.5, 0.0, 0.1816], ["N", 0.6667, 0.3333, 0.1816], ["N", 0.8333, 0.6667, 0.1816], ["N", 0.8333, 0.1667, 0.1816], ["Ga", 0.0, 0.5, 0.2237], ["Ga", 0.1667, 0.8333, 0.2237], ["Ga", 0.0, 0.0, 0.2237], ["Ga", 0.1667, 0.3333, 0.2237], ["Ga", 0.3333, 0.6667, 0.2237], ["Ga", 0.3333, 0.1667, 0.2237], ["Ga", 0.5, 0.5, 0.2237], ["Ga", 0.6667, 0.8333, 0.2237], ["Ga", 0.5, 0.0, 0.2237], ["Ga", 0.6667, 0.3333, 0.2237], ["Ga", 0.8333, 0.6667, 0.2237], ["Ga", 0.8333, 0.1667, 0.2237], ["N", 0.1667, 0.6667, 0.2375], ["N", 0.3333, 1.0, 0.2375], ["N", 0.1667, 0.1667, 0.2375], ["N", 0.3333, 0.5, 0.2375], ["N", 0.5, 0.8333, 0.2375], ["N", 0.5, 0.3333, 0.2375], ["N", 0.6667, 0.6667, 0.2375], ["N", 0.8333, 1.0, 0.2375], ["N", 0.6667, 0.1667, 0.2375], ["N", 0.8333, 0.5, 0.2375], ["N", 0.0, 0.8333, 0.2375], ["N", 1.0, 0.3333, 0.2375], ["H", 0.3333, 1.0, 0.2594], ["H", 0.1667, 0.1667, 0.2594], ["H", 0.3333, 0.5, 0.2594], ["H", 0.5, 0.8333, 0.2594], ["H", 0.6667, 0.6667, 0.2594], ["H", 0.6667, 0.1667, 0.2594], ["H", 0.8333, 0.5, 0.2594], ["H", 0.0, 0.8333, 0.2594], ["H", 1.0, 0.3333, 0.2594], ["Sc", 0.7183, 0.8761, 0.708], ["Sc", 0.6048, 0.4307, 0.6791], ["B", 0.4997, 0.2045, 0.8834], ["O", 0.6174, 0.717, 0.7898], ["O", 0.556, 0.2756, 0.9074], ["O", 0.6469, 0.4774, 0.7264], ["O", 0.2617, 0.9859, 0.9194], ["O", 0.6254, 0.6198, 0.849], ["O", 0.7348, 0.7141, 0.738], ["O", 0.759, 0.1344, 0.9619], ["O", 0.8091, 0.0245, 0.7983], ["O", 0.7281, 0.4047, 0.6436], ["O", 0.0995, 0.5711, 0.7268], ["B", 0.2591, 0.0894, 0.9359], ["B", 0.7741, 0.5099, 0.8151], ["B", 0.3549, 0.4874, 0.8847], ["Sc", 0.2871, 0.5825, 0.7401], ["O", 0.4158, 0.4467, 0.9049], ["O", 0.1704, 0.8827, 0.643], ["O", 0.4716, 0.1517, 0.8083], ["Sc", 0.5511, 0.7292, 0.8287], ["O", 0.2376, 0.6954, 0.6889], ["Sc", 0.9844, 0.471, 0.7625], ["Sc", 0.8196, 0.328, 0.9378], ["Sc", 0.3278, 0.8562, 0.9393], ["O", 0.4946, 0.4987, 0.9597], ["O", 0.4252, 0.2328, 0.8634], ["O", 0.4202, 0.3701, 0.6936], ["B", 0.4988, 0.9226, 0.7302], ["O", 0.5441, 0.6989, 0.6851], ["O", 0.311, 0.6307, 0.6419], ["O", 0.1692, 0.1314, 0.9243], ["O", 0.7528, 0.9623, 0.7467], ["O", 0.7695, 0.5723, 0.7887], ["B", 0.6481, 0.9986, 0.959], ["Sc", 0.9733, 0.8209, 0.6737], ["Sc", 0.4912, 0.4169, 0.8445], ["O", 0.1316, 0.3184, 0.6449], ["O", 0.8988, 0.9711, 0.8985], ["O", 0.6053, 0.2486, 0.6927], ["O", 0.4537, 0.4379, 0.8027], ["B", 0.2928, 0.3517, 0.6988], ["O", 0.9713, 0.4455, 0.9612], ["O", 0.9868, 0.1907, 0.924], ["O", 0.6252, 0.7967, 0.6415], ["O", 0.4263, 0.7926, 0.7412], ["Sc", 0.6544, 0.1182, 0.6721], ["O", 0.8807, 0.6834, 0.9634], ["O", 0.8827, 0.6526, 0.6406], ["O", 0.0379, 0.7207, 0.6998], ["O", 0.3293, 0.1384, 0.6433], ["B", 0.8895, 0.2429, 0.71], ["Sc", 0.3694, 0.0324, 0.8414], ["O", 0.1908, 0.0077, 0.6836], ["O", 0.7635, 0.0856, 0.9023], ["O", 0.7853, 0.151, 0.8367], ["O", 0.814, 0.1421, 0.6444], ["O", 0.2343, 0.8098, 0.8271], ["O", 0.3249, 0.6697, 0.9582], ["O", 0.9889, 0.9906, 0.6427], ["O", 0.3386, 0.6605, 0.8242], ["O", 0.7402, 0.6378, 0.9102], ["Sc", 0.7531, 0.773, 0.8789], ["O", 0.8015, 0.1079, 0.6994], ["O", 0.8715, 0.2778, 0.7375], ["O", 0.8364, 0.2915, 0.7931], ["O", 0.5493, 0.0507, 0.7453], ["O", 0.3752, 0.46, 0.758], ["Sc", 0.5866, 0.5304, 0.7664], ["Sc", 0.613, 0.9864, 0.874], ["Sc", 0.7962, 0.8575, 0.7753], ["Sc", 0.0375, 0.7909, 0.8341], ["O", 0.3328, 0.1377, 0.9605], ["O", 0.9013, 0.938, 0.693], ["B", 0.2363, 0.0147, 0.6551], ["Sc", 0.9718, 0.1313, 0.6684], ["Sc", 0.7437, 0.1182, 0.7649], ["O", 0.511, 0.0899, 0.8751], ["O", 0.5499, 0.5482, 0.6461], ["O", 0.9925, 0.7369, 0.9192], ["B", 0.855, 0.6193, 0.9127], ["O", 0.6605, 0.8838, 0.9612], ["O", 0.8294, 0.4878, 0.9132], ["O", 0.3205, 0.5878, 0.8969], ["O", 0.8903, 0.5763, 0.8302], ["O", 0.1819, 0.209, 0.6993], ["O", 0.9444, 0.8128, 0.795], ["B", 0.5749, 0.6758, 0.6576], ["O", 0.9861, 0.326, 0.6909], ["O", 0.6749, 0.3559, 0.9604], ["B", 0.875, 0.2775, 0.8206], ["Sc", 0.4226, 0.7923, 0.6685], ["O", 0.4992, 0.9783, 0.6452], ["B", 0.5634, 0.2792, 0.7992], ["B", 0.122, 0.6703, 0.7057], ["O", 0.6519, 0.3817, 0.8209], ["B", 0.2335, 0.1164, 0.7036], ["O", 0.5751, 0.321, 0.7711], ["B", 0.8839, 0.0812, 0.9086], ["B", 0.4223, 0.7282, 0.8938], ["B", 0.8654, 0.5197, 0.6439], ["B", 0.7796, 0.0314, 0.8263], ["O", 0.9969, 0.3682, 0.8325], ["O", 0.1753, 0.9772, 0.8554], ["O", 0.9941, 0.6523, 0.7696], ["O", 0.5485, 0.7683, 0.8812], ["O", 0.7632, 0.6408, 0.69], ["Sc", 0.3317, 0.4983, 0.9413], ["O", 0.7296, 0.9182, 0.8445], ["O", 0.1653, 0.5139, 0.7767], ["Sc", 0.6027, 0.4411, 0.9303], ["O", 0.1353, 0.799, 0.9617], ["Sc", 0.186, 0.4528, 0.8183], ["Sc", 0.0803, 0.9502, 0.8932], ["Sc", 0.5153, 0.2178, 0.7319], ["B", 0.3364, 0.3938, 0.7848], ["B", 0.7248, 0.6156, 0.718], ["O", 0.006, 0.0604, 0.9631], ["O", 0.2639, 0.4578, 0.7022], ["O", 0.5389, 0.9384, 0.7008], ["B", 0.3429, 0.7857, 0.8283], ["O", 0.3155, 0.1256, 0.7255], ["O", 0.9297, 0.7906, 0.8676], ["B", 0.0803, 0.1699, 0.9433], ["O", 0.5113, 0.9844, 0.9605], ["O", 0.4741, 0.896, 0.8357], ["O", 0.2102, 0.3137, 0.7962], ["O", 0.9796, 0.5007, 0.6429], ["O", 0.3263, 0.4481, 0.8569], ["Sc", 0.1489, 0.4813, 0.6688], ["B", 0.0031, 0.7399, 0.9495], ["O", 0.1778, 0.3146, 0.958], ["O", 0.4004, 0.8323, 0.9023], ["B", 0.9117, 0.6842, 0.7836]]}, "definitions": "The barrier for holes is the channel's valence edge less the insulator's, and that for electrons is the insulator's conduction edge less the channel's. By our own rule, the glass's valence edge passes over one filled level for every 20 anions, which in oxides usually puts it 0.2 to 0.7 eV under the highest, and with nitrogen can put it further. Its conduction edge passes over up to as many empty levels that are spread over fewer than ten atoms.", "run_times": ["r²SCAN and HSE06 on the channel's crystal (4 atoms): 11 s on 16 vCPUs (Intel Xeon).", "melt, quench and vibrations of the glass with PET-MAD, 6 runs (120 atoms): 2,685 to 4,186 s each on 4 vCPUs (AMD EPYC).", "r²SCAN relaxation of the glass in the DFT code, 6 runs (120 atoms): 204 to 570 s each on 16 vCPUs (AMD EPYC, Intel Xeon).", "levels of the glass in the DFT code, once with HSE06 and twice with dielectric-dependent PBE0, 6 runs (120 atoms): 371 to 1,030 s each on 16 vCPUs (AMD EPYC, Intel Xeon).", "melt and quench of the insulator on the channel with PET-MAD, 10 runs (302 atoms): 877 to 1,706 s each on 16 vCPUs (AMD EPYC, Intel Xeon).", "r²SCAN relaxation of the stack in the DFT code, 10 runs (392 atoms): 403 to 826 s each on 16 vCPUs (AMD EPYC, Intel Xeon)."]}